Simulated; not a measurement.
{"formula": "MgZrSe3", "space_group": "P2_1/m", "property": "lattice thermal conductivity", "of": {"temperature_K": 300}, "method": {"name": "the phonons' Boltzmann equation with three-phonon, four-phonon and isotope scattering, and wave-like tunnelling between branches, on forces from r²SCAN+rVV10", "program": "The DFT code, phono3py 4.13 and FourPhonon 1.3, with our own scripts for the force constants", "known_error": "In our test of r²SCAN near 300 K on 44 crystals that are bonded in three dimensions, it lay typically 13% above single crystals' measured values and 50% above polycrystals', and one in ten was off by a factor of 2."}, "notes": ["The crystal is taken as perfectly ordered, and any mixing of its elements on one kind of site, as in a solid solution, would usually lower the conductivity, and greatly if their masses differ widely.", "The conductivity is a mean over directions, for the perfect lattice as it is at 0 K, whether or not that survives to this temperature.", "The force constants were fitted to the forces in 142 randomly displaced supercells, with Born charges found by perturbation theory with r²SCAN.", "The strongest bonds set the cubic forces' share, which says little of a loosely held atom.", "The carriers' medians are weighted by the heat that each mode carries, and that of the free path needn't be the product of the other two. These medians follow whichever modes still carry the heat, so more scattering can raise them.", "The carriers' speed along a direction is only its part that way, and the figures that name no direction are of the mean.", "Branches are counted from the lowest at each wavevector.", "The phonons' mesh has 945 wavevectors, and a listed mode's share of the heat is that of all its equivalent wavevectors together. The modes nearest Γ also stand for the longer waves that the mesh misses, so their shares, and those of the lowest frequencies, depend on the mesh.", "Tunnelling between branches is in the conductivity, and is left out of the shares of the heat and of the medians.", "An element's sites are numbered in the order in which the structure lists them.", "Wavevectors q are in the reciprocal axes of the conventional cell."], "caution": "The crystal's structure or ground state is in some doubt; see the notes after the results.", "values": {"conductivity_W_per_m_K": 2.5, "conductivity_by_axis_W_per_m_K": {"a": 1.6, "b": 3.4, "c": 2.3}, "principal_conductivities_W_per_m_K": [1.4, 2.7, 3.4], "isotopically_pure_conductivity_W_per_m_K": 2.5, "conductivity_in_100_nm_grains_W_per_m_K": 1.8, "conductivity_by_axis_within_one_100_nm_grain_W_per_m_K": {"a": 1.0, "b": 2.7, "c": 1.5}, "frequency_below_which_heat_is_carried_in_100_nm_grains_cm-1": {"50%": 54, "90%": 132}, "percent_of_heat_by_the_lowest_three_branches_in_100_nm_grains": 61, "lattice_thermal_diffusivity_mm2_per_s": 1.5, "isochoric_heat_capacity_MJ_per_m3_K": 1.63, "heat_carriers": {"median_free_path_nm": 25, "median_speed_km_per_s": 2.1, "median_lifetime_ps": 11, "percent_of_heat_capacity_that_carries_half_the_heat": 1.1}, "heat_carriers_along_the_best_direction": {"median_speed_km_per_s": 1.6, "median_lifetime_ps": 6.0, "percent_of_heat_capacity_that_carries_half_the_heat": 1.8}, "heat_carriers_along_the_worst_direction": {"median_speed_km_per_s": 1.6, "median_lifetime_ps": 21, "percent_of_heat_capacity_that_carries_half_the_heat": 0.17}, "frequency_below_which_heat_is_carried_cm-1": {"50%": 41, "90%": 113}, "percent_of_heat_by_frequency_cm-1": {"0 to 20": 14, "20 to 40": 35, "40 to 60": 19, "60 to 80": 11, "80 to 100": 7, "100 to 120": 5, "120 to 140": 2, "140 to 160": 1, "160 to 180": 2, "over 180": 4}, "percent_of_heat_by_branch": {"1": 24, "2": 25, "3": 22, "4": 4, "5": 6, "6": 2, "7 to 30": 17}, "modes_that_carry_the_most_heat": [{"branch": 3, "at": "q = (1/9, 0, 0)", "equivalent_wavevectors": 2, "frequency_cm-1": 22, "speed_km_per_s": 4.1, "lifetime_ps": 64, "percent_of_heat": 3.1}, {"branch": 2, "at": "q = (1/9, 0, −1/7)", "equivalent_wavevectors": 2, "frequency_cm-1": 14, "speed_km_per_s": 2.1, "lifetime_ps": 190, "percent_of_heat": 2.4}, {"branch": 2, "at": "q = (0, 1/15, 1/7)", "equivalent_wavevectors": 4, "frequency_cm-1": 22, "speed_km_per_s": 2.8, "lifetime_ps": 59, "percent_of_heat": 2.4}, {"branch": 3, "at": "q = (0, 0, 1/7)", "equivalent_wavevectors": 2, "frequency_cm-1": 24, "speed_km_per_s": 4.7, "lifetime_ps": 39, "percent_of_heat": 2.3}, {"branch": 3, "at": "q = (0, 1/15, 0)", "equivalent_wavevectors": 2, "frequency_cm-1": 27, "speed_km_per_s": 4.5, "lifetime_ps": 29, "percent_of_heat": 1.9}, {"branch": 1, "at": "q = (0, 0, 1/7)", "equivalent_wavevectors": 2, "frequency_cm-1": 12, "speed_km_per_s": 2.5, "lifetime_ps": 110, "percent_of_heat": 1.9}, {"branch": 2, "at": "q = (1/9, 1/15, 0)", "equivalent_wavevectors": 4, "frequency_cm-1": 21, "speed_km_per_s": 2.7, "lifetime_ps": 38, "percent_of_heat": 1.4}, {"branch": 3, "at": "q = (1/9, 1/15, −1/7)", "equivalent_wavevectors": 4, "frequency_cm-1": 34, "speed_km_per_s": 3.7, "lifetime_ps": 20, "percent_of_heat": 1.4}], "heat_capacity_weighted_anharmonic_linewidth_percent_of_frequency": 2.7, "cubic_forces_at_classical_thermal_displacements_percent_of_harmonic": 19, "four_phonon_percent_of_heat_carrying_phonons_scattering": 8, "tunnelling_percent_of_conductivity": 7}, "structure": {"cell": {"a": 6.796, "b": 3.845, "c": 9.387, "beta": 101.65}, "sites": [["Mg", "2e", 0.2168, 0.25, 0.47], ["Zr", "2e", 0.3483, 0.25, 0.8364], ["Se", "2e", -0.0132, 0.25, 0.678], ["Se", "2e", 0.5392, 0.25, 0.3425], ["Se", "2e", 0.7358, 0.25, -0.01]], "relaxed_in": "r²SCAN+rVV10", "starting_structure": "a calculated one from the Alexandria database"}, "ground_state": {"method": "r²SCAN+rVV10", "program": "dft", "energy_above_hull_meV_per_atom": 50, "magnetic_order": "none"}, "notes_on_the_results": {"notes": ["The direction of the lowest principal value lies 22° from a.", "The conductivity would be 8% higher without four-phonon scattering, and 1% lower in the relaxation-time approximation.", "Our own correction for the longest sound waves, which phono3py's mesh samples poorly, gives 11% of the conductivity.", "The grains' walls are taken to scatter every phonon. The conductivity in grains includes 0.19 W/(m K) of tunnelling, which was calculated again with the walls' scattering added to the modes' widths. The values by axis within one grain include tunnelling.", "Tunnelling isn't calculated again for the mean values without four-phonon scattering and with one isotope of each element, but is held at 0.18 W/(m K).", "By the fitted force constants, the lowest optical mode at Γ is 59 cm⁻¹, moving the atoms mostly along b, with 54% of its kinetic energy on Se (46% on Se1), 31% on Zr and 15% on Mg; and the lowest mode of the waves that double the cell, at q = (1/2, 0, 0), is 32 cm⁻¹, moving the atoms mostly along b, with 52% of its kinetic energy on Se (30% on Se3 and 20% on Se2) and 48% on Zr. Under 40 cm⁻¹ the fit can be off by tens of cm⁻¹, and can hide a weak instability. A mode can be low because its atoms are heavy, so these shares needn't show which atom is held most loosely.", "A separate calculation of its harmonic spectrum, by frozen waves, found no imaginary mode at its own wavevectors.", "The remaining notes are on the crystal's structure and ground state.", "The crystal's relaxation moved far from the starting structure.", "At its size, the gap in r²SCAN+rVV10 is typically 20 to 40% too narrow, by our tests, and can be under half the real one."]}, "run_times": {"this_property": ["Drawing of randomly displaced supercells: 1 s on 4 vCPUs (Intel Xeon).", "r²SCAN+rVV10 single point, 146 runs: from 5 s (30 atoms, 12 k-points) to 55 s (50 atoms, 24 k-points) on 16 vCPUs, summing to 35 min.", "r²SCAN DFPT permittivity and Born charges with their ground state (10 atoms, 96 k-points, further k-points of its own for the field's response): 1.9 min on 16 vCPUs (Intel Xeon).", "phono3py and FourPhonon, phonon Boltzmann transport with three-phonon scattering and randomly sampled four-phonon processes, after a fit of force constants to given forces (10 atoms, 945 three-phonon q-points): 5.1 min on 16 vCPUs (AMD EPYC).", "Together these used 11 vCPU-hours."]}}